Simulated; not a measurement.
{"formula": "Sc2ZrFe", "space_group": "Cmcm", "property": "magnetocrystalline anisotropy and orbital moments", "method": {"name": "r²SCAN with spin–orbit coupling, in the projected form, by second variation, summed by tetrahedra", "program": "dft", "known_error": "On 20 ferromagnetic metals in our tests, given their measured structures and orders, it had the measured easy direction for 16 and the anisotropy constant within a factor of two for 10, but another order can reverse its sign. r²SCAN has no unique form for spins that can tilt. On 60 random magnets with small cells, in the DFT code but with smearing, older PAW data and coarser k-meshes, the spin–orbit part in its multicollinear form, which we trust less, differed from the projected form's by a median of 21%, and had the other sign for 6. In the projected form, second variation came within 10% of self-consistent runs for 56 of the 58 of those that had both."}, "notes": ["The anisotropy is for 0 K, and includes the dipolar energy. We haven't tested the orbital moments against measurements.", "The remaining notes are on the crystal's structure and ground state.", "r²SCAN puts the magnetic metals Cr, Fe and Co too low in energy beside many of their compounds, so one that has been made can seem unstable, most of all where that element is among its competing phases.", "r²SCAN can give a metal moments that are too large, or that the real one lacks, and can choose the wrong order."], "structure": {"cell": {"a": 3.442, "b": 11.131, "c": 8.571}, "sites": [["Sc", "8f", 0, 0.1391, 0.0634], ["Zr", "4c", 0, 0.4335, 0.25], ["Fe", "4c", 0, 0.761, 0.25]], "relaxed_in": "r²SCAN", "starting_structure": "a calculated one from the Alexandria database"}, "values": {"anisotropy_constant_MJ_per_m3": 0.017, "anisotropy_energy_meV_per_magnetic_atom": 0.0088, "easy_axis": "b", "hard_axis": "c", "direction_is_clear_of_the_k_point_error": false, "orbital_moments_μB": {"spins along b": {"Sc": 0.002, "Zr": -0.01, "Fe": 0.039}, "spins along a": {"Sc": 0.002, "Zr": -0.01, "Fe": 0.04}}}, "ground_state": {"method": "r²SCAN", "program": "dft", "energy_above_hull_meV_per_atom": 96, "magnetic_order": "antiferromagnetic"}, "notes_on_the_results": {"notes": ["In the calculated order, spins are parallel out to 3.44 Å, and opposed in all of the Fe–Fe pairs at 4.62 Å and in none at 5.83 Å. The real crystal's pattern can be another.", "Spin–orbit coupling is added to the collinear state by second variation. In r²SCAN the spin moments within atomic spheres are Sc ±0.08, Zr ±0.33, Fe ±1.99 μB. The magnetic atoms are taken to be those of Fe.", "The easiest direction comes out as b. Spins along a cost 0.0088 meV per magnetic atom more, and along c, the hardest, 0.1362. The barrier between the first two is K = 0.017 MJ/m³, to within about 0.050 from the k-points and how they are summed. K is too near its error, so which direction is easier isn't settled.", "In meV per magnetic atom, the energy along a less that along b is made of +0.0238 from spin–orbit coupling in second variation with smearing, −0.0019 from removing the smearing and −0.0132 from the dipolar fields between the atoms (without a sample's shape). Half the change in each element's spin–orbit energy is Sc +0.0011, Zr −0.0295, Fe +0.0508. That splits what two elements cause together equally between them, and would add up to the first part if second order were exact.", "Orbital moments are means over a site's atoms, projected on orthogonalised (Löwdin) atomic orbitals, in second variation, and positive where parallel to the atom's spin.", "The dipolar part is summed over the spin density of the run without spin–orbit coupling. It leaves out each atom's field on itself, taking an atom to be all the points that lie nearest to it. With touching spheres as the atoms, it would be −0.0115 meV per magnetic atom, in place of −0.0132.", "In its projected form, r²SCAN sees the spin density only along the direction that is being tested, so a tilt of the spins away from that direction has no exchange field.", "The finest k-mesh has 2,592 points. The directions' energies are summed on it by tetrahedra, which have no smearing but converge more slowly with the k-mesh. The density, the spin and orbital moments and the elements' shares have a Gaussian smearing of 0.1 eV. The PAW data and the cutoff, of 561 eV, are the defaults of the DFT code."]}, "run_times": {"this_property": ["r²SCAN single point (8 atoms, 324 k-points, spin-polarised): 86 s on 4 vCPUs (Intel Xeon).", "NumPy and SciPy, dipolar sum over the spin density: 5 s on 4 vCPUs (Intel Xeon).", "r²SCAN single point with force-theorem magnetic anisotropy, continued from the converged state (8 atoms, 324 k-points, 2,592-point k-mesh for the non-self-consistent bands, spin-polarised): 8.6 min on 4 vCPUs (Intel Xeon).", "Together these used 41 vCPU-minutes."]}}